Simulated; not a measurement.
{"formula": "Bi25GaO39", "space_group": "P1", "property": "point defect", "of": {"defect": "Sn on Bi's site", "site": ["Bi", "1a", 0.2458, 0.0747, 0.5759]}, "method": {"name": "r²SCAN supercell at one k-point, searched from several starting structures in PBEsol, relaxed in VASP, given its energies by single points in our DFT code, corrected for its size, and set against HSE06's band edges", "program": "VASP 6.6.1 for the supercells' structures, with our DFT code for their energies, our DFT code for the band edges and the permittivity, and pydefect 0.10.1 for the correction", "known_error": "Twenty donors' levels were 0.15 eV from measured ones on average, but the seven deeper than 0.1 eV were 0.4 off and the worst 1.4; formation energies were 0.5 eV off for Schottky and Frenkel pairs, nearly all in halides, and a like calculation of neutral oxygen vacancies was 0.8 eV off. All those tests but the oxygen vacancies' had VASP's energies for the supercells, and not our DFT code's. The cells weren't relaxed again in our DFT code, which would usually change the energies only slightly. A capture's relaxation and emission peak are more sensitive to that."}, "notes": ["Charges from +1 to −1 were calculated, in a supercell of 130 atoms whose images lie 10.2 Å apart. There, at one mean-value k-point, away from Γ, VASP relaxed eleven defect structures with PBEsol, and then, with r²SCAN, the best at each charge that the defect held. A relaxation stops, often at its first step in the second functional, once it is predicted to gain under 4 meV more in the first or 8 meV in the second, and that gain is counted. One that runs out of steps may have up to 50 meV left. The size correction (after Kumagai and Oba) uses a static permittivity of 38 to 48 by axis. Of three sites it is on the one that is lowest at a charge of −1, by 0.83 and 0.84 eV in PBEsol. Its other charges were started only there, and on another site its levels may differ. Of the 25 sites that Bi has, only three were calculated.", "But for a few atoms, the crystal's cell is nearly 2 copies of a smaller one. The smaller cell's bands and phonon branches are folded into this one's zone, so a gap may be direct, or a state or mode lie at Γ, only by that folding.", "Only the nearest neighbours are listed, so longer bonds may be left out. In such a compound of Bi, HSE06's gap may be too wide as well as too narrow, and the levels' depths err with it. The edges' error also passes into the formation energies of charged states, and of those with a shallow or localised carrier.", "The remaining notes are on the crystal's structure and ground state.", "With spin–orbit coupling a gap in r²SCAN is usually too narrow, so it needn't be nearer the real one than the gap without."], "caution": "The crystal's structure or ground state is in some doubt; see the notes after the results.", "values": {"host_band_gap_eV": 3.42, "stable_charges": [1, -1], "transition_levels": [{"charges": "+1/-1", "above_valence_band_eV": 1.77, "below_conduction_band_eV": 1.65}], "formation_energy_with_fermi_level_at_valence_band_top_eV": {"+1": -0.64, "0": 1.62, "-1": 2.9}, "formation_energy_with_fermi_level_in_mid_gap_eV": 1.08, "growth_for_these_energies": {"favours_the_defect": "most", "chemical_potentials_from_elements_at_0_K_eV": {"Sn": -1.5, "Bi": 0.0}, "in_equilibrium_with": ["elemental Bi", "solid Bi₂O₃ from the Materials Project", "solid Bi₂Sn₂O₇ from OQMD"]}, "capture_of_a_carrier": {"charge_before": 0, "captures": "electron", "zero_phonon_line_eV": 2.14, "relaxation_energy_eV": 0.76, "mean_phonon_energy_meV": 51, "huang_rhys_factor": 14.9, "classical_barrier_to_nonradiative_capture_eV": 0.63, "emission_peak_if_radiative_eV": 1.38, "emission_width_at_300_K_eV": 0.53}}, "structure": {"cell": {"a": 8.879, "b": 8.917, "c": 14.404, "alpha": 90.49, "beta": 90.35, "gamma": 109.78}, "sites": [["Bi", "1a", 0, 0, 0], ["Bi", "1a", -0.0093, 0.3274, 0.5182], ["Bi", "1a", 0.0312, 0.6745, 0.6737], ["Bi", "1a", 0.094, 0.6238, 0.9245], ["Bi", "1a", 0.1637, 0.8296, 0.1884], ["Bi", "1a", 0.2048, 0.1954, 0.3286], ["Bi", "1a", 0.2458, 0.0747, 0.5759], ["Bi", "1a", 0.2575, 0.734, 0.435], ["Bi", "1a", 0.2844, 0.4213, 0.7579], ["Bi", "1a", 0.3459, 0.0473, 0.8391], ["Bi", "1a", 0.3502, 0.3806, 0.0089], ["Bi", "1a", 0.4443, 0.594, 0.237], ["Bi", "1a", 0.4908, 0.8289, 0.6709], ["Bi", "1a", 0.4948, 0.4823, 0.5016], ["Bi", "1a", 0.5032, 0.8379, 0.0175], ["Bi", "1a", 0.5411, 0.1866, 0.167], ["Bi", "1a", 0.593, 0.1214, 0.4161], ["Bi", "1a", 0.6543, 0.3284, 0.6891], ["Bi", "1a", 0.7102, 0.6765, 0.8521], ["Bi", "1a", 0.7547, 0.257, 0.9379], ["Bi", "1a", 0.7982, 0.9295, 0.247], ["Bi", "1a", 0.8206, 0.867, 0.5095], ["Bi", "1a", 0.8438, 0.5477, 0.3373], ["Bi", "1a", 0.9154, 0.0828, 0.7451], ["Bi", "1a", 0.9961, 0.3606, 0.1574], ["Ga", "1a", 0.7668, 0.6047, 0.0902], ["O", "1a", 0.0086, 0.1058, 0.2107], ["O", "1a", 0.0166, 0.6088, 0.4567], ["O", "1a", 0.09, 0.3192, 0.0326], ["O", "1a", 0.1558, 1.0021, 0.7067], ["O", "1a", 0.1846, 0.6669, 0.7815], ["O", "1a", 0.1971, 0.1494, 0.9042], ["O", "1a", 0.211, 0.6635, 0.2725], ["O", "1a", 0.2583, 0.7239, 0.5929], ["O", "1a", 0.2652, 0.8326, 0.9738], ["O", "1a", 0.274, 0.3154, 0.5927], ["O", "1a", 0.2945, 0.357, 0.2209], ["O", "1a", 0.3094, 0.035, 0.2794], ["O", "1a", 0.3195, 0.5284, 0.4202], ["O", "1a", 0.3334, 0.5278, 0.9015], ["O", "1a", 0.3853, 0.6059, 0.0924], ["O", "1a", 0.4484, 0.2858, 0.4044], ["O", "1a", 0.4572, 0.2952, 0.7886], ["O", "1a", 0.4773, 0.9274, 0.148], ["O", "1a", 0.4813, 0.0995, 0.604], ["O", "1a", 0.4893, 0.5909, 0.7082], ["O", "1a", 0.52, 0.1123, 0.9623], ["O", "1a", 0.5749, 0.8025, 0.537], ["O", "1a", 0.652, 0.5077, 0.1947], ["O", "1a", 0.6656, 0.5053, 0.9823], ["O", "1a", 0.6897, 0.6434, 0.404], ["O", "1a", 0.688, 0.1842, 0.2799], ["O", "1a", 0.7022, 0.1613, 0.7723], ["O", "1a", 0.7578, 0.3299, 0.4711], ["O", "1a", 0.7689, 0.2241, 0.0926], ["O", "1a", 0.7829, 0.819, 0.0941], ["O", "1a", 0.7695, 0.8501, 0.7222], ["O", "1a", 0.8127, 0.5292, 0.7844], ["O", "1a", 0.8247, 0.0418, 0.919], ["O", "1a", 0.8202, 0.0214, 0.4028], ["O", "1a", 0.8837, 0.0989, 0.5922], ["O", "1a", 0.9582, 0.7959, 0.2854], ["O", "1a", 0.9575, 0.7942, 0.9038], ["O", "1a", 0.9662, 0.4203, 0.6475], ["O", "1a", 0.972, 0.5912, 0.0987]], "relaxed_in": "r²SCAN", "starting_structure": "a calculated one from the Materials Project"}, "ground_state": {"method": "r²SCAN", "program": "our DFT code", "energy_above_hull_meV_per_atom": 3, "magnetic_order": "none"}, "notes_on_the_results": {"notes": ["Aligned by the mean electrostatic potential, HSE06's valence-band top lies 0.49 eV below r²SCAN's, and its conduction-band bottom 0.19 eV above r²SCAN's, whose gap is 2.74 eV with the supercell's settings. These values leave out spin–orbit coupling, which narrows the ground state's gap by 0.26 eV. Unless it is said below, a deep level stays put while those edges move, so its depth changes by that edge's shift.", "The formation energies and levels are from single points in our DFT code with r²SCAN, at the same k-point, on the structures that VASP relaxed: the perfect cell's and the defect's at charges of +1, 0 and −1. The elements' energies are our DFT code's too, as the chemical potentials are. The structures, the spins, the orbitals that decide which states count and the relaxation that follows a capture are VASP's. So are r²SCAN's own gap and band edges above.", "The level (+1/−1) takes more than one electron at once (negative U), and there the charge 0 lies 0.49 eV higher.", "At a charge of −1, it has 3 O at 2.06 Å, where Bi had 3 O at 2.07 Å. At a charge of +1, it has 4 O at 1.95 to 2.05 Å, where Bi had 3 O at 2.07 Å, and lies 1.0 Å off the site, and one O atom has moved 0.7 Å towards the defect's site.", "These energies put the crystal 3 meV per atom above its competing phases of other formulas, which is within the functional's error, so it is taken as level with them, which narrows the chemical potentials' range or fixes them.", "At a charge of 0 the defect can capture an electron from the conduction-band bottom, which frees 2.14 eV. The atoms then move, and give 0.76 eV to phonons, so the emission peaks at 1.38 eV. Of that relaxation, 0.22 eV is the correction for the cell's size, mostly for the ions' polarisation beyond it. The motion and its forces are only those within the cell. By the forces that set off that motion, the phonons' mean energy is 51 meV, and so the Huang–Rhys factor is 15. That makes the band 0.47 eV wide at half its height in the cold, and 0.53 eV at 300 K. The two states' parabolas cross 0.63 eV up, which is the classical barrier to capture without light. Any error in HSE06's gap passes into these energies. This capture is at the level (0/−1), 1.28 eV above the valence-band top and 2.14 eV below the conduction-band bottom. That isn't among the levels above, since the state at a charge of 0 misses being stable by 0.49 eV where it comes nearest. In that state, with one unpaired electron and 78% of the atoms' spin on one Sn and three O, it has 3 O at 1.98 Å, where Bi had 3 O at 2.07 Å. Stiff modes rule the phonons' mean energy, so the Huang–Rhys factor is a lower bound. In our tests in GaN, this method's emission peaks were 0.15 to 0.9 eV too low.", "O₂ is taken as no richer than at 1000 K and 1 bar, and all else is at 0 K. With the Fermi level less than 0.64 eV above the valence-band top, or less than 0.52 eV below the conduction-band bottom, its energy is below zero, so it would form until it had pushed the Fermi level back.", "The remaining notes are on the crystal's structure and ground state.", "The ground state's band edges weren't searched for again with spin–orbit coupling, so its gap with that may be too wide.", "Without spin–orbit coupling, a wide gap in r²SCAN of an oxide of Bi is typically within about 10% of the measured edge of absorption."]}, "run_times": {"this_property": ["Our DFT code, r²SCAN single point (65 atoms, 12 k-points): 31 s on 16 vCPUs (AMD EPYC).", "Our DFT code, HSE06 single point with band energies (65 atoms, 6 k-points, bands at 1 k-point): 9.2 min on 32 vCPUs (AMD EPYC).", "Our DFT code, r²SCAN single point with band energies (65 atoms, 18 k-points, bands at 4 k-points): 32 s on 16 vCPUs (AMD EPYC).", "Our DFT code, r²SCAN DFPT Γ-point phonons, permittivity and Born charges with their ground state (65 atoms, 18 k-points, further k-points of its own for the field's response): 2.3 h on 16 vCPUs (AMD EPYC).", "pydefect, finite-size charge corrections, 12 runs: 2 to 4 s each on 4 vCPUs (AMD EPYC), summing to 32 s.", "Our DFT code, r²SCAN single point, 4 runs (130 atoms, 1 k-point): from 61 s to 7.0 min (spin-polarised) on 4 vCPUs (Intel Xeon), summing to 16 min.", "Its runs, timed or not, include those on the perfect crystal, and any on an element, but not those behind its hull of competing phases."]}}